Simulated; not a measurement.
{"formula": "Mg2NiAu", "space_group": "P4/mmm", "property": "Bader charges", "method": {"name": "r²SCAN, with Bader's analysis of the density", "program": "our DFT code", "known_error": "In our tests on over 100 crystals, our DFT code's and VASP's mean charges of an element differed by 0.01 e in the median, and by about 0.3 e at most, in perchlorates, where our DFT code's match a calculation with all the electrons."}, "notes": ["A Bader charge is not an oxidation state: in a salt it's usually smaller, and in an alloy it also counts how the atoms share the space.", "Our own script averages the atoms' charges, and gives any maximum of the density on a bond between two like atoms of a non-metal or metalloid to those atoms.", "Electrons between the atoms, as in an electride, count as an atom's unless the density has a maximum there.", "The values leave out spin–orbit coupling."], "structure": {"cell": {"a": 4.305, "c": 3.376}, "sites": [["Mg", "2e", 0, 0.5, 0.5], ["Ni", "1a", 0, 0, 0], ["Au", "1c", 0.5, 0.5, 0]], "relaxed_in": "r²SCAN", "starting_structure": "a calculated one from the Alexandria database"}, "values": {"mean_charges_e": {"Mg": 1.59, "Ni": -1.2, "Au": -1.98}, "mean_basin_volumes_Å3": {"Mg": 5.5, "Ni": 21.9, "Au": 29.6}}, "ground_state": {"method": "r²SCAN", "program": "our DFT code", "energy_above_hull_meV_per_atom": 87, "magnetic_order": "none"}, "run_times": {"this_property": ["Our DFT code, r²SCAN single point with Bader charges (4 atoms, 3,380 k-points): 18 s on 4 vCPUs (Intel Xeon)."]}}